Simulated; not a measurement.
{"formula": "ThAs2", "space_group": "P4/nmm", "property": "surface energy and work function", "of": {"face": "(0 0 1)", "termination": "As, with Th at 0.70 Å beneath it as cut"}, "method": {"name": "r²SCAN on a slab", "program": "dft", "known_error": "In our r²SCAN tests, work functions were 0.2 eV too low on average and up to 0.7 (37 faces of 16 crystals), and five elements' mean surface energies within 21% of measurement; compounds' are untested."}, "notes": ["The surface stress is rough: in our test on one face of a metal, it went from 0.8 to 1.9 N/m with the mesh and the thickness.", "The cut breaks 11.9 Th–As (3.06 Å) bonds per nm², for the two new faces together.", "The slab is bare and stoichiometric. A learned potential (PET-OMat) chose its cut and starting positions, from which r²SCAN relaxed it. A reconstruction may have been missed, and no other thickness was tried.", "The values leave out spin–orbit coupling.", "The remaining notes are on the crystal's structure and ground state.", "A real form can lie above another if it is made at high pressure or temperature. DFT can also misrank two forms, as r²SCAN puts rutile above anatase, and hcp Co above bcc."], "caution": "The crystal's structure or ground state is in some doubt; see the notes after the results.", "values": {"surface_energy_J_per_m2": 0.75, "work_function_eV": 5.19, "tensile_surface_stress_averaged_over_directions_N_per_m": 2.4, "outer_atoms_move_out_from_slab_middle_A": {"As": 0.07}}, "structure": {"origin_choice": 2, "cell": {"a": 4.107, "c": 8.612}, "sites": [["Th", "2c", 0.25, 0.25, 0.282], ["As", "2a", 0.75, 0.25, 0], ["As", "2c", 0.25, 0.25, 0.637]], "relaxed_in": "r²SCAN", "starting_structure": "a measured one from the Crystallography Open Database", "slab": {"atoms": 12, "thickness_A": 17.2, "surface_cell": {"a": 4.11, "b": 4.11, "gamma": 90.0}}}, "ground_state": {"method": "r²SCAN", "program": "dft", "energy_above_hull_meV_per_atom": 14, "magnetic_order": "none"}, "notes_on_the_results": {"notes": ["The remaining notes are on the crystal's structure and ground state.", "The crystal lies 14 meV per atom above another structure of this formula, one built by analogy with a form of ThP₂, in space group Pnma."]}, "run_times": {"this_property": ["The learned potential PET-OMat, first guess at the structure, which DFT may not use (6 atoms): 8 s on 4 vCPUs (AMD EPYC).", "The learned potential PET-OMat, screening and relaxations of candidate slabs, 3 runs (at most 112 atoms): from 38 s (1 face) to 1.7 min (12 faces) on 16 vCPUs, summing to 3.0 min.", "r²SCAN relaxation in a fixed cell, 4 runs (cell with vacuum): from 8 s (12 atoms, 81 k-points, 4 steps) to 5.0 min (48 atoms, 25 k-points, 6 steps) on 16 vCPUs, summing to 7.6 min.", "r²SCAN single point, 4 runs: from 21 s (6 atoms, 1,568 k-points) to 82 s (6 atoms, 1,512 k-points) on 4 vCPUs, summing to 3.5 min.", "r²SCAN single point, 4 runs: from 14 s (12 atoms, 784 k-points) to 2.2 min (48 atoms, 49 k-points, cell with vacuum) on 16 vCPUs (AMD EPYC), summing to 3.5 min.", "Together these used 4.0 vCPU-hours.", "These runs were for 4 cuts of its faces together."]}}